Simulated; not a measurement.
{"molecule": "IrCp(CO)(NMe3)", "what": "The cross section and rate for the ionisation of carbonyl(cyclopentadienyl)(trimethylamine)iridium by electrons, with its polarisability, in the gas", "formula": "C9H14IrNO", "ligands": {"Cp": "cyclopentadienyl", "CO": "carbonyl", "NMe3": "trimethylamine"}, "about": "Each species is calculated as one molecule in vacuum, in its lowest form found. Molecules are chosen to fill series, and some have never been made.", "series": ["The ions of MCp(CO)(NMe3), in the gas", "The ions of IrCp(CO)L (L neutral), in the gas"], "method": {"structure": "The lowest form found of the neutral, a singlet, from starts that the learned potential OrbMol-v2 proposed. It was relaxed in ωB97X-D3(BJ), in PySCF.", "cross_section": "The binary-encounter-Bethe (BEB) model of Kim and Rudd (Phys. Rev. A 50, 3954), a formula with no fitted constant, on the binding and kinetic energies of Hartree–Fock orbitals from PySCF 2.15.1. Those are in def2-TZVP. The level with the largest share (93%) of the orbital that ωB97X-D3(BJ)'s ion lacks is moved to ωB97M-V's vertical ionisation energy, as is any that lies above that, and the others keep Hartree–Fock's energies, which are often too deep. The rates depend strongly on those levels, so they're rougher than the peak. It's the total over all the ions that a collision gives, but leaves out excitation followed by autoionisation. Orbitals of like energies are listed together. Atoms beyond Ne have that basis uncontracted, and SBKJC core potentials, after Huo and Kim (Chem. Phys. Lett. 319, 576). Ionisation from those cores is left out.", "on_G₀W₀'s_levels": "The same sum, on ωB97X-D3(BJ)'s orbitals in that basis, with their binding energies from PySCF's G₀W₀ (density-fitted, by analytic continuation), and with no level moved. Each estimates a band of the photoelectron spectrum, without spin–orbit coupling, though beyond about 20 eV a real band often breaks up into satellites. Levels that DFT puts deeper than 40 eV only keep DFT's energies, and are marked so. A level's make-up is Löwdin's, in the free atoms' orbitals.", "dipole_and_polarisability": "ωB97M-V without its VV10 term, in PySCF, with all electrons in x2c-TZVPPall and diffuse functions. The polarisability is the electronic part alone, from the dipole in small static fields."}, "checks_against_measurements": ["On 1 measured peak cross section of a transition metal's compound, BEB on Hartree–Fock's levels is off by 0.30 Å² (2.0%), but that is too few to judge. BEB on G₀W₀'s levels is off by 9.7%.", "The rates, and the cross sections away from the peak, aren't checked.", "On 23 measured first photoelectron bands of transition metals' compounds (mostly closed shells), G₀W₀ is off by a mean of 0.25 eV (2.6%) and at most 0.7 eV, which passes the limit of 5% that was set beforehand. Their deeper levels aren't checked.", "On 16 measured polarisabilities (of hydrides, halides, three metallocenes and OsO4), ωB97M-V is off by a mean of 0.31 Å³ (3.6%), which passes the limit of 6% that was set beforehand, as do its trends. It had no case like this one, so this counts as unchecked."], "vertical_ionisation_energy_eV": {"ωB97M-V": 6.09, "PBE0-D3(BJ)": 6.04, "r²SCAN-D4": 6.0, "B2GP-PLYP-D3(BJ)": 6.17}, "Hartree–Fock_orbitals_[binding_eV,kinetic_eV,electrons]": [[6.5, 41.6, 2, "moved to the ionisation energy"], [8.5, 49.9, 2], [9.5, 35.1, 2], [9.5, 53.9, 2], [10.1, 56.0, 2], [10.8, 42.5, 2], [12.6, 40.8, 2], [14.3, 35.2, 10], [14.7, 30.7, 2], [15.1, 32.8, 2], [15.5, 36.0, 4], [15.6, 41.4, 2], [15.7, 34.1, 2], [16.1, 43.7, 2], [17.1, 50.7, 2], [17.9, 31.7, 4], [18.8, 30.8, 2], [19.4, 26.9, 2], [20.2, 36.4, 4], [20.7, 58.7, 2], [23.0, 38.6, 2], [26.3, 39.7, 6], [26.6, 36.7, 2], [31.9, 38.0, 2], [34.5, 46.4, 2], [38.8, 76.1, 2], [65.3, 59.9, 6], [112.6, 45.6, 2], [306.3, 436.0, 18], [425.2, 602.0, 2], [560.0, 794.4, 2]], "BEB_cross_section_Å²": {"8 eV": 0.683, "10 eV": 1.67, "12 eV": 3.27, "15 eV": 5.79, "20 eV": 11.6, "30 eV": 20.9, "50 eV": 28.8, "70 eV": 30.6, "100 eV": 30.0, "200 eV": 24.1, "500 eV": 14.3, "1000 eV": 8.69}, "its_peak": {"eV": 76, "Å²": 30.7}, "BEB_rate_coefficient_for_Maxwellian_electrons_m³_per_s": {"kT = 2 eV": {"value": 2.2e-15, "with_the_methods'_highest_and_lowest_ionisation_energies": [2.1e-15, 2.3e-15]}, "kT = 3 eV": {"value": 1.1e-14, "with_the_methods'_highest_and_lowest_ionisation_energies": [1e-14, 1.1e-14]}, "kT = 5 eV": {"value": 5e-14, "with_the_methods'_highest_and_lowest_ionisation_energies": [5e-14, 5.1e-14]}, "kT = 10 eV": {"value": 2.2e-13, "with_the_methods'_highest_and_lowest_ionisation_energies": [2.2e-13, 2.2e-13]}}, "on_G₀W₀'s_levels": {"G₀W₀_levels_[binding_eV,kinetic_eV,electrons,make-up]": [[6.0, 46.3, 2, "49% C 2p, 39% Ir 5d"], [7.0, 49.2, 2, "76% Ir 5d"], [7.7, 54.7, 2, "83% Ir 5d"], [8.5, 56.1, 2, "74% Ir 5d"], [9.2, 36.2, 2, "74% C 2p"], [9.8, 41.6, 2, "57% C 2p, 35% Ir 5d"], [11.5, 41.5, 2, "36% N 2p, 26% C 2p"], [13.0, 37.1, 6, "72% C 2p"], [13.2, 36.5, 2, "56% C 2p, 24% H 1s"], [13.6, 33.1, 6, "60% C 2p, 28% H 1s"], [13.8, 40.3, 2, "56% C 2p, 22% O 2p"], [13.9, 47.6, 2, "47% O 2p, 38% C 2p"], [14.1, 40.2, 2, "49% C 2p, 25% O 2p"], [14.6, 34.2, 2, "52% C 2p, 23% H 1s"], [14.7, 29.6, 2, "59% C 2p, 32% H 1s"], [14.8, 54.0, 2, "38% O 2p, 27% C 2p"], [16.6, 32.8, 4, "48% C 2p, 22% H 1s"], [17.0, 35.0, 2, "39% C 2p, 20% N 2p"], [17.4, 28.3, 2, "52% C 2p, 27% H 1s"], [17.7, 44.0, 4, "34% C 2p, 26% C 2s"], [17.8, 36.2, 2, "47% C 2p, 25% C 2s"], [20.6, 39.6, 2, "35% H 1s, 24% C 2s"], [22.4, 42.0, 4, "55% C 2s, 29% C 2p"], [23.5, 37.9, 4, "46% C 2s, 30% H 1s"], [26.8, 38.5, 2, "62% C 2s, 25% C 2p"], [29.5, 47.4, 2, "44% N 2s, 25% C 2s"], [32.4, 77.2, 2, "58% O 2s"], [58.1, 60.6, 4, "98% Ir 5p", "DFT's"], [59.1, 60.0, 2, "97% Ir 5p", "DFT's"], [101.6, 46.7, 2, "96% Ir 5s", "DFT's"], [280.3, 435.5, 18, "99% C 1s", "DFT's"], [394.2, 601.5, 2, "100% N 1s", "DFT's"], [523.3, 793.7, 2, "100% O 1s", "DFT's"]], "BEB_cross_section_Å²": {"8 eV": 0.961, "10 eV": 2.74, "12 eV": 4.81, "15 eV": 8.49, "20 eV": 15.9, "30 eV": 26.5, "50 eV": 34.8, "70 eV": 36.4, "100 eV": 35.2, "200 eV": 27.9, "500 eV": 16.3, "1000 eV": 9.9}, "its_peak": {"eV": 72, "Å²": 36.4}, "BEB_rate_coefficient_for_Maxwellian_electrons_m³_per_s": {"kT = 2 eV": 3.2e-15, "kT = 3 eV": 1.5e-14, "kT = 5 eV": 6.9e-14, "kT = 10 eV": 2.9e-13}, "agreement": "Its first level, at 5.99 eV, is 2% below ωB97M-V's vertical ionisation energy without its spin–orbit shift. Its peak is 19% above that on Hartree–Fock's levels, and its rate at kT = 3 eV is 44% above theirs."}, "in_ωB97M-V": {"dipole_moment_D": 4.51, "mean_polarisability_Å³": 22.3}, "atoms_in_ωB97X-D3(BJ)_Å": "Ir 0.000 0.000 0.000; C -0.579 0.836 2.050; C 0.800 1.086 1.878; C 0.976 1.964 0.739; C -0.298 2.242 0.196; C -1.264 1.481 0.956; H -1.038 0.244 2.839; H 1.597 0.724 2.528; H 1.923 2.376 0.391; H -0.514 2.891 -0.651; H -2.344 1.509 0.812; C -1.134 -0.982 -1.023; O -1.841 -1.627 -1.689; C 2.881 -0.844 0.016; N 1.629 -1.275 -0.640; C 1.382 -2.688 -0.272; C 1.824 -1.191 -2.105; H 3.086 0.201 -0.246; H 2.766 -0.926 1.103; H 3.724 -1.478 -0.313; H 1.229 -2.755 0.811; H 0.475 -3.045 -0.774; H 2.240 -3.317 -0.573; H 0.916 -1.532 -2.616; H 2.007 -0.145 -2.382; H 2.680 -1.819 -2.414", "run_times": ["ωB97X-D3(BJ) relaxations of a neutral species, with its vibrations, and its single points in four functionals and with spin–orbit coupling, and its ions at that structure, its Hartree–Fock orbitals and its dipole in small fields, in PySCF (26 atoms): 1,750 s on 16 vCPUs (AMD EPYC).", "ωB97X-D3(BJ) single points of a neutral and its cation, with the neutral's Hartree–Fock orbitals and G0W0 levels, in PySCF (26 atoms): 279 s on 16 vCPUs (Intel Xeon)."]}